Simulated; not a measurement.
{"formula": "Ba2CrO5", "space_group": "C2/m", "property": "refractive index and optical absorption", "method": {"name": "r²SCAN by independent particles, moved to HSE06's gap, without excitons, local fields, phonons or spin–orbit coupling", "program": "dft", "known_error": "In our tests on 54 crystals with direct gaps over 1.2 eV, it missed the refractive index measured below the gap by 3% on average, while Abbe numbers were about a quarter too high, and absorption near the edge was often only half the measured."}, "notes": ["The chromate ion also absorbs light below this gap, by an excitation within the ion, so the gap is no edge of absorption. The onsets and the Abbe number are then too high, and the index too low.", "The onsets share the error of HSE06's gap. We have no test on chromates, and in our tests on 35 oxides of other early transition metals with wide gaps, HSE06 lay 1.0 eV above the measured edge of absorption on average.", "Coordinates of k are in the reciprocal axes of the conventional cell.", "The remaining notes are on the crystal's structure and ground state.", "The gap in r²SCAN is typically 20 to 30% too narrow, by our tests."], "values": {"refractive_index_at_long_wavelengths": 2.02, "electronic_permittivity": 4.1, "refractive_index_at_589_nm": 2.18, "refractive_index_at_589_nm_by_polarisation": {"at 7° from a": 2.12, "along b": 2.18, "nearly perpendicular to the ab plane": 2.23}, "birefringence_at_long_wavelengths": 0.059, "birefringence_at_589_nm": 0.106, "abbe_number": null, "onset_of_direct_absorption_at_1_per_μm_eV": 2.44, "onset_above_band_gap_eV": 0.08, "onset_of_direct_absorption_at_10_per_μm_eV": 2.87, "direct_absorption_at_589_nm_per_μm": 0, "efficiency_of_an_ideal_solar_cell_0.5_μm_thick_by_direct_absorption_percent": 12.7}, "structure": {"cell": {"a": 14.453, "b": 5.946, "c": 7.532, "beta": 116.21}, "sites": [["Ba", "4i", 0.0142, 0, 0.2659], ["Ba", "4i", 0.3477, 0, 0.8836], ["Cr", "4i", 0.3315, 0, 0.3524], ["O", "4g", 0, 0.2473, 0], ["O", "4i", 0.2156, 0, 0.3413], ["O", "4i", 0.4156, 0, 0.5848], ["O", "8j", 0.1552, 0.2732, 0.7614]], "relaxed_in": "r²SCAN", "starting_structure": "a calculated one from the Open Quantum Materials Database"}, "ground_state": {"method": "r²SCAN", "program": "dft", "energy_above_hull_meV_per_atom": 8, "magnetic_order": "none"}, "notes_on_the_results": {"notes": ["Every transition is moved up by 1.02 eV, which makes the least direct gap 2.38 eV, as in HSE06. The band gap in HSE06 is 2.35 eV, and without phonons nothing is absorbed between the two.", "The transition across r²SCAN's least direct gap, at the zone-boundary point k = (1, 0, −0.5), is forbidden or nearly so: its Kane energy 2|p|²/m is under 0.01 eV. No transition at that point up to 3.0 eV higher has a mean Kane energy of 1 eV.", "The polarisations' onsets lie close together: their spread, from where one reaches 1 per μm to where all do, is 0.07 eV.", "Up to 9 eV, the mean ε₂, smoothed, has peaks of 2.6 at 3.1 eV, 7.2 at 4.8 eV, 3.5 at 6.6 eV and 6.9 at 7.7 eV.", "The mean index rises by 0.2799 from 656 to 486 nm, for an Abbe number of 4.2, which doesn't count, since the crystal absorbs at or near those wavelengths.", "Sunlight (AM1.5G) offers 8.1 mA/cm² above the band gap of 2.35 eV, of which a film 500 nm thick on a mirror, with no reflection at its front, absorbs 6.7. With only the radiative loss of a perfect absorber with that gap, a film's efficiency would be 12.7%."]}, "run_times": {"this_property": ["HSE06 single point with band energies (16 atoms, 48 k-points, bands at 6 k-points): 23 s on 16 vCPUs (AMD EPYC).", "r²SCAN single point with independent-particle optics, 2 runs (16 atoms, 60 k-points): 26 s (1 k-point for the optics, 53 empty bands) and 7.2 min (88 empty bands) on 4 vCPUs (AMD EPYC).", "Together these used 37 vCPU-minutes."]}}